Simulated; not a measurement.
{"formula": "TlBiS2", "space_group": "R-3m", "property": "point defect", "of": {"defect": "Tl on Bi's site"}, "method": {"name": "r²SCAN+rVV10 supercell at one k-point, searched from several starting structures in PBEsol, corrected for its size, and set against HSE06's band edges", "program": "VASP 6.6.1, with our DFT code for the band edges and the permittivity, and pydefect 0.10.1 for the correction"}, "notes": ["Charges from 0 to −2 were calculated, in a supercell of 48 atoms whose images lie 11.3 Å apart. There, at one mean-value k-point, away from Γ, VASP relaxed nine defect structures with PBEsol, and then, with r²SCAN+rVV10, the best at each charge that the defect held. A relaxation stops, often at its first step in the second functional, once it is predicted to gain under 4 meV more in the first or 8 meV in the second, and that gain is counted. One that runs out of steps may have up to 50 meV left. The size correction (after Kumagai and Oba) uses a static permittivity of 63 to 101 by axis.", "Only the nearest neighbours are listed, so longer bonds may be left out.", "The remaining notes are on the crystal's structure and ground state.", "The ground state's two gaps alone don't show whether spin–orbit coupling has inverted the bands.", "Without spin–orbit coupling, the gap in r²SCAN+rVV10 of a compound of Pb, Bi or Po can be far wider than the real one, as it is in PbTe and Bi₂Te₃.", "With spin–orbit coupling a gap in r²SCAN+rVV10 is usually too narrow, unless the bands are inverted, so it needn't be nearer the real one than the gap without."], "structure": {"cell": {"a": 4.095, "c": 22.098}, "sites": [["Tl", "3a", 0, 0, 0], ["Bi", "3b", 0, 0, 0.5], ["S", "6c", 0, 0, 0.2376]], "relaxed_in": "r²SCAN+rVV10", "starting_structure": "a measured one from the Crystallography Open Database"}, "values": {"host_band_gap_eV": 0.83, "stable_charges": [0, -2], "further_charges_may_be_stable": true, "transition_levels": [{"charges": "0/-2", "above_valence_band_eV": 0.36, "below_conduction_band_eV": 0.47}], "formation_energy_with_fermi_level_at_valence_band_top_eV": {"0": 0.24, "-1": 0.73, "-2": 0.96}, "formation_energy_with_fermi_level_in_mid_gap_eV": 0.13, "growth_for_these_energies": {"favours_the_defect": "most", "chemical_potentials_from_elements_at_0_K_eV": {"Tl": -0.69, "Bi": -1.32}, "in_equilibrium_with": ["elemental S", "solid Tl₄Bi₂S₅ from the Materials Project"]}, "opposite_growth": {"chemical_potentials_from_elements_at_0_K_eV": {"Tl": -0.49, "Bi": 0.0}, "in_equilibrium_with": ["elemental Bi", "solid Bi₂S₃ from the Materials Project"], "adds_to_formation_energy_eV": 1.12}, "capture_of_a_carrier": {"charge_before": -1, "captures": "hole", "zero_phonon_line_eV": 0.49, "relaxation_energy_eV": 0.43, "mean_phonon_energy_meV": 18, "huang_rhys_factor": 24.3, "classical_barrier_to_nonradiative_capture_eV": 0.0, "emission_peak_if_radiative_eV": null, "emission_width_at_300_K_eV": null}}, "ground_state": {"method": "r²SCAN+rVV10", "program": "our DFT code", "energy_above_hull_meV_per_atom": 0, "magnetic_order": "none"}, "notes_on_the_results": {"notes": ["Aligned by the mean electrostatic potential, HSE06's valence-band top lies 0.15 eV below r²SCAN+rVV10's, and its conduction-band bottom 0.07 eV above r²SCAN+rVV10's, whose gap is 0.61 eV with the supercell's settings. These values leave out spin–orbit coupling, which narrows the ground state's gap by 0.52 eV. Unless it is said below, a deep level stays put while those edges move, so its depth changes by that edge's shift.", "The level (0/−2) takes more than one electron at once (negative U), and there the charge −1 lies 0.13 eV higher.", "At a charge of −2, it has 6 S at 3.06 Å, where Bi had 6 S at 2.84 Å. At a charge of 0, it has 6 S at 2.77 Å, where Bi had 6 S at 2.84 Å.", "At a charge of −1 the defect can capture a hole from the valence-band top, which frees 0.49 eV. The atoms then move, by 3.6 amu^½ Å in mass-weighted distance, and give 0.43 eV to phonons, so the emission peaks at 0.06 eV. Of that relaxation, 0.10 eV is the correction for the cell's size, mostly for the ions' polarisation beyond it. The motion and its forces are only those within the cell. By the forces that set off that motion, the phonons' mean energy is 18 meV, and so the Huang–Rhys factor is 24. That makes the band 0.21 eV wide at half its height in the cold, and 0.36 eV at 300 K. The two states' parabolas cross 0.00 eV up, which is the classical barrier to capture without light. Any error in HSE06's gap passes into these energies. This capture is at the level (0/−1), 0.49 eV above the valence-band top and 0.35 eV below the conduction-band bottom. That isn't among the levels above, since the state at a charge of −1 misses being stable by 0.13 eV where it comes nearest. In that state, with one unpaired electron, it has 6 S at 2.94 Å, where Bi had 6 S at 2.84 Å. Stiff modes rule the phonons' mean energy, so the Huang–Rhys factor is a lower bound. By these energies so much of what the capture frees goes to phonons that it would hardly give light, so its peak and width are only for information. In our tests in GaN, this method's emission peaks were 0.15 to 0.9 eV too low.", "No run was made at a positive charge, since the search stops where PBEsol shows no level of the defect's own for more holes, so such a state isn't ruled out.", "With the Fermi level less than 0.35 eV below the conduction-band bottom its energy is below zero, so it would form until it had pushed the Fermi level back."], "on_the_method": {"known_error": "This sort of defect wasn't checked systematically, but donors' levels deeper than 0.1 eV were 0.4 eV from measured ones on average, and anion vacancies' 0.6 eV; formation energies were 0.5 eV off for Schottky and Frenkel pairs, nearly all in halides, and a like calculation of neutral oxygen vacancies was 0.8 eV off."}}, "run_times": {"this_property": ["Our DFT code, r²SCAN single point, 2 runs (4 atoms): 3 s (100 k-points) and 3 s (392 k-points) on 4 vCPUs (AMD EPYC).", "Our DFT code, r²SCAN single point with band energies, 2 runs (4 atoms, 256 k-points): 3 s (bands at 14 k-points) and 5 s (bands at 150 k-points) on 4 vCPUs (AMD EPYC).", "Our DFT code, HSE06 single point with band energies (4 atoms, 196 k-points, bands at 1 k-point): 44 s on 16 vCPUs (Intel Xeon).", "Our DFT code, r²SCAN single point with band energies (4 atoms, 196 k-points, bands at 4 k-points): 7 s on 4 vCPUs (Intel Xeon).", "Our DFT code, r²SCAN DFPT Γ-point phonons, permittivity and Born charges with their ground state (4 atoms, 392 k-points, further k-points of its own for the field's response): 30 s on 16 vCPUs (Intel Xeon).", "Our DFT code, r²SCAN DFPT Γ-point phonons with their ground state (4 atoms, 1,728 k-points): 38 s on 16 vCPUs (Intel Xeon).", "pydefect, finite-size charge corrections, 9 runs: 2 to 3 s each on 4 vCPUs, summing to 22 s.", "Its runs, timed or not, include those on the perfect crystal, and any on an element, but not those behind its hull of competing phases."]}}